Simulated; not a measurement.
{"formula": "K2PdTe3O12", "space_group": "R-3m", "property": "refractive index and optical absorption", "method": {"name": "r²SCAN by independent particles, moved to HSE06's gap, without excitons, local fields, phonons or spin–orbit coupling", "program": "dft", "known_error": "In our tests on 54 crystals with direct gaps over 1.2 eV, it missed the refractive index measured below the gap by 3% on average, while Abbe numbers were about a quarter too high, and absorption near the edge was often only half the measured."}, "notes": ["If p, d or f levels of Te form a band edge, spin–orbit coupling mixes them, which can brighten a weak or forbidden transition, though not one that parity forbids, and can shrink the spread between polarisations.", "If this gap lies between the filled and the empty d levels of Pd, excitations within that shell can absorb light far below it.", "The onsets share the error of HSE06's gap. We have no test on such crystals, and in our tests on nine compounds of Pd, Pt or Ir without moments, none an oxide, fluoride or chloride, HSE06 missed the measured gap by 0.3 eV on average, either way.", "Coordinates of k are in the reciprocal axes of the conventional cell.", "The remaining notes are on the crystal's structure and ground state.", "In our tests on compounds of Rh, Ir, Pd, Pt or Au with oxygen or a halogen, the gap in r²SCAN was typically 30 to 50% narrower than HSE06's, which may itself be too wide."], "values": {"refractive_index_at_long_wavelengths": 2.01, "electronic_permittivity": 4.02, "refractive_index_at_589_nm": 2.09, "refractive_index_at_589_nm_by_polarisation": {"across c": 2.07, "along c": 2.11}, "birefringence_at_long_wavelengths": 0.026, "birefringence_at_589_nm": 0.039, "abbe_number": 15, "onset_of_direct_absorption_at_1_per_μm_eV": 3.27, "onset_above_band_gap_eV": 0.23, "onset_of_direct_absorption_at_10_per_μm_eV": 3.94, "direct_absorption_at_589_nm_per_μm": 0, "efficiency_of_an_ideal_solar_cell_0.5_μm_thick_by_direct_absorption_percent": 2.5}, "structure": {"cell": {"a": 7.202, "c": 17.04}, "sites": [["K", "6c", 0, 0, 0.3709], ["Pd", "3a", 0, 0, 0], ["Te", "9d", 0.5, 0, 0.5], ["O", "18h", 0.1314, 0.8686, 0.1902], ["O", "18h", 0.1379, 0.8621, 0.942]], "relaxed_in": "r²SCAN", "starting_structure": "a guess, made by putting other elements into another crystal's structure, and relaxing or resizing it with learned potentials"}, "ground_state": {"method": "r²SCAN", "program": "dft", "energy_above_hull_meV_per_atom": 0, "magnetic_order": "none"}, "notes_on_the_results": {"notes": ["Every transition is moved up by 1.29 eV, which makes the least direct gap 3.07 eV, as in HSE06. The band gap in HSE06 is 3.04 eV, and without phonons nothing is absorbed between the two.", "The transition across r²SCAN's least direct gap, at the zone-boundary point k = (0.5, 0, 0.5), is forbidden or nearly so: its Kane energy 2|p|²/m is under 0.01 eV. The first transition at that point whose mean Kane energy is 1 eV or more lies 2.80 eV higher.", "Some polarisation reaches 1 per μm at 3.21 eV, and at 3.39 eV all of them do, a spread of 0.19 eV. By axis, it is first reached at 3.39 eV across c and 3.21 eV along c.", "Up to 10 eV, the mean ε₂, smoothed by 0.1 eV, has a peak of 5.1 at 5.3 eV.", "Sunlight (AM1.5G) offers 1.7 mA/cm² above the band gap of 3.04 eV, of which a film 500 nm thick on a mirror, with no reflection at its front, absorbs 1.0. With only the radiative loss of a perfect absorber with that gap, a film's efficiency would be 2.5%."]}, "run_times": {"this_property": ["HSE06 single point with band energies (18 atoms, 50 k-points, bands at 3 k-points): 28 s on 16 vCPUs (AMD EPYC).", "r²SCAN single point with independent-particle optics (18 atoms, 4×4×4 k-mesh, 138 bands, k·p interpolation between the k-points): 56 s on 4 vCPUs (Intel Xeon).", "r²SCAN single point with independent-particle optics (18 atoms, 4×4×4 k-mesh, 1 k-point for the optics, 32 empty bands): 22 s on 4 vCPUs (Intel Xeon).", "Together these used 13 vCPU-minutes."]}}